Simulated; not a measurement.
{"subject": "Segregation of Sn to the coincidence interface of Cu(111) with N-terminated TiN(111)", "series": ["Guests at the coincidence interface of Cu(111) with N-terminated TiN(111), in which the guest changes", "Sn at the interfaces of Cu (fcc), in which the other material or the faces that meet changes"], "method": "Plane-wave PAW r²SCAN, at a cutoff of 510 eV, with no spin–orbit coupling, zero-point energy or entropy. The periodic cell has 147 sites and one guest for every 0.66 nm² of the interface, 8.8 Å from its images. Its size is fixed, and its second interface, whose atoms are held, is 14.0 Å away across the Cu. The learned potential PET-MAD proposed forms at the interface from 19 starts. r²SCAN relaxed 4 of those forms, mostly the likeliest to be lowest. The perfect crystal, in a cell of 108 sites, was searched likewise. The starts had the guest both on sites and in holes, and an atom that it replaces goes to the perfect crystal. A guest beside a vacancy wasn't tried, and a large one may lie lower there. Nor was it tried on the sites of the TiN or inside that, where it may lie lower. Relaxations ran to 0.015 eV/Å, looser than the program's default, on 6 k-points with a Gaussian smearing of 0.25 eV. Each energy is a single point on 36 k-points, at a smearing of 0.15 eV, with a search for lower electronic states, extrapolated to no smearing. In those the program solves a few k-points and interpolates to the rest, which isn't its default, and the search's trials take a coarser mesh. The other cells' meshes are about as dense. The other methods are such single points on r²SCAN's lowest structures, scaled to their own volume of Cu: PBEsol (480 eV, lengths × 0.9964) and RPBE (480 eV, lengths × 1.0269). Neighbours are an element's atoms up to 1.25 times as far as its nearest. A segregation energy is a form's energy less that of the guest's lowest form in the perfect crystal, so a negative one means that the interface binds it. Whether the guest would dissolve or precipitate isn't tested.", "known_errors": "In our tests on 6 cases at interfaces, twice the area moved the lowest segregation energy by 0.04 eV on average (8% of the mean size, and at most 0.11 eV), and the change in the work of separation by 0.07 eV on average (8% of the mean size, and at most 0.18 eV). Harder searches on other potentials found a form over 0.05 eV lower, in the bulk or at the interface, in none of 20 random cases, and on the faces in 4 of 20. None of those tests had a compound wire or SiO2. ", "lab_check": "Too few measurements could be compared to pass or fail our segregation energies at interfaces. Against the only one, a loosely measured enthalpy at Al's interface with Al₂O₃, r²SCAN bound the guest too weakly, by 57% of the measured size.", "clean_interface": {"method": "r²SCAN", "surface_cells_of_wire_and_partner": [4, 3], "angle_between_their_shortest_lattice_vectors_deg": 30.0, "wire_strain_percent": 0, "partner_principal_strains_percent": [-2.4, -2.4], "wire_thickness_A": 14.0, "partner_thickness_A": 8.9, "wire_atoms_in_a_full_layer": 12, "wire_atoms_added_at_the_interface": 0, "wires_outer_layers": [{"atoms": 12, "spacing_from_the_partners_first_layer_A": 1.69}], "pairs_across_the_interface": {"Cu-N": {"shortest_A": 1.9, "within_2.44_A": {"pairs_per_nm2": 31.6, "mean_A": 2.13}}, "Cu-Ti": {"shortest_A": 2.81, "within_3.5_A": {"pairs_per_nm2": 27.1, "mean_A": 3.06}}}, "work_of_separation_J_m2": 2.07, "work_of_parting_one_layer_within_the_wire_J_m2": 3.47, "found_by": "learned potentials' searches over translations and the number of the wire's atoms, with the lowest forms relaxed in r²SCAN. The orientation and termination were chosen, and the interface was kept sharp."}, "in_the_perfect_crystal": [{"form": "in place of Cu", "r²SCAN": {"site_without_the_guest": {"neighbours": "12 Cu at a mean 2.53 Å", "Voronoi_volume_A3": 11.4}, "guest_to_neighbours_A": {"Cu": [2.62, 2.62, 2.62, 2.62, 2.62, 2.62, 2.62, 2.62, 2.62, 2.62, 2.62, 2.62]}, "guest_Voronoi_volume_A3": 12.7, "largest_move_of_the_host_A": 0.09, "guest_Bader_charge_e": 0.35}}], "at_the_interface": [{"form": "in place of Cu, 2.9 Å from the plane (the roomiest site)", "such_places_per_nm2": 4.52, "r²SCAN": {"site_without_the_guest": {"neighbours": "12 Cu at a mean 2.53 Å", "Voronoi_volume_A3": 11.5}, "guest_to_neighbours_A": {"Cu": [2.6, 2.6, 2.6, 2.61, 2.61, 2.61, 2.61, 2.61, 2.61, 2.64, 2.65, 2.65]}, "guest_Voronoi_volume_A3": 12.7, "largest_move_of_the_host_A": 0.1, "guest_Bader_charge_e": 0.37, "segregation_energy_eV": 0.07}}, {"form": "in place of Cu, 2.9 Å from the plane", "such_places_per_nm2": 13.55, "r²SCAN": {"site_without_the_guest": {"neighbours": "12 Cu at a mean 2.52 Å", "Voronoi_volume_A3": 11.4}, "guest_to_neighbours_A": {"Cu": [2.54, 2.58, 2.59, 2.6, 2.61, 2.61, 2.61, 2.62, 2.63, 2.63, 2.64, 2.65]}, "guest_Voronoi_volume_A3": 12.5, "largest_move_of_the_host_A": 0.1, "guest_Bader_charge_e": 0.38, "segregation_energy_eV": 0.11}}, {"form": "in place of Cu, 1.0 Å from the plane (the tightest site)", "such_places_per_nm2": 4.52, "r²SCAN": {"site_without_the_guest": {"neighbours": "1 N at a mean 1.90 Å and 9 Cu at a mean 2.50 Å", "Voronoi_volume_A3": 10.6}, "guest_to_neighbours_A": {"N": [2.07], "Cu": [2.53, 2.53, 2.53, 2.58, 2.58, 2.58, 2.62, 2.62, 2.62]}, "guest_Voronoi_volume_A3": 11.9, "largest_move_of_the_host_A": 0.16, "guest_Bader_charge_e": 0.7, "segregation_energy_eV": 0.57}}, {"form": "in place of Cu, 0.8 Å from the plane", "such_places_per_nm2": 13.55, "r²SCAN": {"site_without_the_guest": {"neighbours": "2 N at a mean 2.17 Å, 9 Cu at a mean 2.53 Å and 3 Ti at a mean 3.28 Å", "Voronoi_volume_A3": 10.9}, "guest_to_neighbours_A": {"N": [2.24, 2.25], "Cu": [2.55, 2.59, 2.61, 2.61, 2.62, 2.62, 2.63, 2.63, 2.63], "Ti": [3.02, 3.59, 3.59]}, "guest_Voronoi_volume_A3": 11.9, "largest_move_of_the_host_A": 0.15, "guest_Bader_charge_e": 0.95, "segregation_energy_eV": 0.61}}], "lowest_form": {"segregation_energy_eV": {"r²SCAN": 0.07, "PBEsol": 0.02, "RPBE": 0.0}, "agreement": "In r²SCAN the guest prefers the bulk. In PBEsol and RPBE the value is within 0.05 eV of zero. They span 0.07 eV, or 100% of the largest."}, "cohesion": {"method": "The cell is parted between its two materials by 13 Å of vacuum, with a dipole correction, and relaxed. The change in the work of separation is the guest's energy on the faces less that in its lowest form at the interface (Rice and Wang's measure), so a positive one strengthens it and a negative one embrittles it. This is ideal brittle parting, with no plasticity, and it matters only as far as the guest gathers there. r²SCAN relaxed 4 of the potential's forms on the faces. The two materials stay joined at the cell's second interface.", "lab_check": "This sort missed its lab check, of the sign of a guest's effect on adhesion. With the guest in the lowest form that counted on either face, r²SCAN (in some cases r²SCAN+rVV10) had the right sign in 12 of 13 cases where it lowers a measured adhesion, and in 6 of 11 where it raises one (3 of 11 before we found values on oxides' faces unsound, and stopped counting them). With the guest kept on the wire's face those were 9 of 13 and 9 of 11. Most of the measurements are loose, and a bare face can be far more reactive than a real one.", "with_the_guest_on_the_face_of_the_wire": {"form": "in place of Cu, 0.7 Å beyond the outermost plane of the face of Cu", "r²SCAN": {"site_without_the_guest": {"neighbours": "9 Cu at a mean 2.52 Å"}, "guest_off_that_site_A": 0.65, "guest_to_neighbours_A": {"Cu": [2.64, 2.64, 2.64, 2.64, 2.64, 2.65, 3.03, 3.03, 3.03]}, "largest_move_of_the_host_A": 0.05, "guest_Bader_charge_e": 0.22, "change_in_work_function_eV": -0.12, "segregation_energy_eV": -1.51}, "change_in_work_of_separation_eV_per_guest": {"r²SCAN": -1.58, "PBEsol": -1.45, "RPBE": -1.2}, "at_this_coverage": {"r²SCAN": {"J_m2": -0.38, "percent_of_the_clean_work": -18.4}}, "agreement": "The methods agree on the sign. In r²SCAN, PBEsol and RPBE it lowers the work of this parting, which isn't the easiest. They span 0.38 eV, or 24% of the largest."}, "with_the_guest_on_the_face_of_the_other_material": {"form": "added, 1.6 Å beyond the outermost plane of the face of TiN", "r²SCAN": {"guest_to_neighbours_A": {"N": [2.23, 2.23, 2.24], "Ti": [3.06, 3.06, 3.06]}, "largest_move_of_the_host_A": 0.14, "guest_Bader_charge_e": 1.32, "change_in_work_function_eV": -2.09, "segregation_energy_eV": -2.49}, "change_in_work_of_separation_eV_per_guest": {"r²SCAN": -2.56, "RPBE": -1.93}, "at_this_coverage": {"r²SCAN": {"J_m2": -0.62, "percent_of_the_clean_work": -29.8}}}}, "structure": {"about": "The lowest form at the interface, relaxed in r²SCAN, in Å, from the guest outwards. The interface is normal to z.", "cell": [[7.585, 4.379, 0.0], [-7.585, 4.379, 0.0], [0.0, 0.0, 22.909]], "atoms": "Sn 0.00 0.00 0.00; Cu -1.31 -2.24 -0.06; Cu 2.60 -0.01 -0.05; Cu -1.28 2.26 -0.05; Cu 1.32 -2.25 -0.05; Cu -2.61 -0.01 -0.05; Cu 1.29 2.27 -0.05; Cu 1.29 -0.77 2.14; Cu 0.02 1.51 2.14; Cu -1.32 -0.73 2.14; Cu 0.00 -1.50 -2.18; Cu -1.30 0.75 -2.18; Cu 1.30 0.75 -2.18; Cu 2.53 1.46 1.91; Cu 0.00 -2.92 1.91; Cu -2.53 1.46 1.91; Cu -2.53 -1.46 -2.14; Cu 2.53 -1.46 -2.14; Cu 0.00 2.92 -2.14; N 0.00 0.00 3.68; Cu 3.80 -0.72 2.05; Cu 3.80 -2.18 -0.06; Cu 3.80 2.18 -0.06; Cu -3.82 -0.76 2.05; Cu 3.81 0.74 -2.12; Cu -3.81 0.74 -2.13; Cu -1.26 -0.73 -4.20; Cu 1.27 -0.73 -4.20; Cu 0.00 1.46 -4.20; N -2.53 -1.46 3.67; N 2.53 -1.46 3.67; N 0.00 2.92 3.67; N -2.52 1.46 3.80; N 0.00 -2.91 3.80; N 2.52 1.46 3.80; Cu -5.06 0.00 -0.01; Ti -1.68 0.00 4.77; Cu 5.06 0.00 -0.01; Ti 0.84 1.46 4.77; Ti 0.84 -1.46 4.77; Cu 0.00 -2.93 -4.20; Cu -2.54 1.47 -4.20; Cu 2.54 1.47 -4.20; Cu -5.02 1.45 2.05; Cu 5.06 1.45 2.05; Cu -5.04 -1.45 -2.12; Cu 5.05 -1.45 -2.13; Cu -2.52 -2.92 -4.19; Cu -3.79 -0.72 -4.19; Cu 2.52 -2.92 -4.19; Cu -1.26 3.64 -4.19; Cu 3.79 -0.72 -4.19; Cu 1.27 3.64 -4.19; Ti -1.69 -2.92 4.75; Ti 3.38 0.00 4.75; Ti -1.68 2.93 4.75; N -5.06 0.00 3.67; Cu 0.00 0.00 -6.24; N 5.06 0.00 3.67; N -0.84 -1.46 6.07; N -0.84 1.46 6.07; N 1.69 0.00 6.07; Ti -4.21 -1.45 4.74; Ti -4.22 1.46 4.74; Cu 6.30 -0.73 2.05; Cu -6.33 -0.69 2.05; Cu 6.32 0.72 -2.13; Cu -6.32 0.71 -2.12; Cu -1.26 -2.19 -6.25; Cu 2.53 0.00 -6.25; Cu -1.26 2.19 -6.25; Cu 1.27 -2.19 -6.25; Cu -2.53 0.00 -6.25; Cu 1.26 2.19 -6.25; N -3.37 0.00 6.07; N 1.69 -2.92 6.07; N 1.69 2.92 6.07; Ti 0.00 0.00 7.30; N 4.21 -1.46 6.07; N 4.22 1.46 6.07; Cu 7.58 0.00 -0.06; Cu -3.78 -2.18 -6.25; Cu 3.78 -2.18 -6.25; Cu 0.00 4.37 -6.25; Ti -2.53 -1.46 7.29; Ti -2.53 1.46 7.29; Ti 0.00 -2.92 7.30; Ti 2.53 -1.46 7.30; Ti 2.53 1.46 7.30; Ti 0.00 2.92 7.30; Cu -5.06 0.00 -6.23; Cu 5.06 0.00 -6.23; Ti -6.74 0.00 4.74; Cu 0.00 -1.45 -8.29; Cu -1.26 0.72 -8.29; Cu 1.25 0.73 -8.29; N 0.84 1.46 8.52; N 0.84 -1.46 8.52; N -1.69 0.00 8.52; Cu 2.53 -1.46 -8.34; Cu 0.00 2.92 -8.34; Cu -2.53 -1.46 -8.34; Ti -5.06 0.00 7.29; Ti 5.06 0.00 7.29; N 6.74 0.00 6.07; Cu 3.80 0.72 -8.29; Cu -3.81 0.73 -8.29; N 3.37 0.00 8.52; N -1.69 -2.92 8.52; N -1.69 2.92 8.52; N -4.21 -1.46 8.52; N -4.22 1.46 8.52; Cu -5.05 -1.45 -8.29; Cu 5.06 -1.45 -8.29; Ti 1.68 -0.01 9.84; Ti -0.84 1.46 9.84; Ti -0.85 -1.45 9.84; Ti 1.69 -2.92 9.84; Ti 1.68 2.93 9.84; Ti -3.38 0.00 9.84; Cu 6.31 0.73 -8.29; Cu -6.32 0.72 -8.29; Cu 1.28 -0.71 -10.38; Cu -0.03 1.46 -10.38; Cu -1.25 -0.75 -10.38; Cu 0.00 -2.92 -10.23; Cu 2.53 1.46 -10.23; Cu -2.53 1.46 -10.23; Ti 4.21 -1.45 9.84; Ti 4.22 1.46 9.84; N -6.74 0.00 8.52; N 0.00 0.00 10.93; Cu 2.50 -2.92 -10.38; Cu 1.27 3.63 -10.38; Cu -3.78 -0.71 -10.38; Cu 3.80 -0.75 -10.38; N 0.00 -2.92 10.78; N 2.53 1.46 10.78; N -2.53 1.46 10.78; N 2.53 -1.46 10.92; N 0.00 2.92 10.92; N -2.53 -1.46 10.92; Cu 5.03 1.46 -10.38; Ti 6.74 0.00 9.84; N 5.06 0.00 10.93; N -5.06 0.00 10.93; Cu 6.33 -0.71 -10.38"}, "run_times": ["relaxations with the learned potential PET-MAD, which propose the guest's sites, 3 runs (108 to 147 atoms): 125 to 642 s each on 16 vCPUs (AMD EPYC).", "r²SCAN relaxation, 10 runs (108 to 147 atoms): 95 to 916 s each on 8 vCPUs (AMD EPYC, Intel Xeon).", "r²SCAN single point, with a search for lower electronic states, in the DFT code, 4 runs (108 to 148 atoms): 36 to 86 s each on one H200.", "r²SCAN single point, with a search for lower electronic states, in the DFT code, 5 runs (108 to 147 atoms): 709 to 2,221 s each on 16 vCPUs (AMD EPYC, Intel Xeon).", "PBEsol stresses of the perfect crystal, for its lattice, in the DFT code (1 atoms): 4 s on 16 vCPUs (AMD EPYC).", "PBEsol single point, with a search for lower electronic states, in the DFT code (108 atoms): 389 s on 16 vCPUs (AMD EPYC).", "PBEsol single point, with a search for lower electronic states, in the DFT code, 6 runs (108 to 148 atoms): 22 to 49 s each on one H200.", "RPBE stresses of the perfect crystal, for its lattice, in the DFT code (1 atoms): 5 s on 16 vCPUs (AMD EPYC).", "RPBE single point, with a search for lower electronic states, in the DFT code (108 atoms): 456 s on 16 vCPUs (AMD EPYC).", "RPBE single point, with a search for lower electronic states, in the DFT code (108 atoms): 30 s on one H100.", "r²SCAN single point, with a search for lower electronic states, in the DFT code, 2 runs (147 atoms): 46 to 67 s each on one H100.", "RPBE single point, with a search for lower electronic states, in the DFT code, 6 runs (147 to 148 atoms): 29 to 42 s each on one H200.", "r²SCAN relaxation (147 atoms): 27 s on one H100.", "r²SCAN relaxation, 5 runs (147 to 148 atoms): 12 to 23 s each on one H200.", "PBEsol single point, with a search for lower electronic states, in the DFT code (147 atoms): 39 s on one H100."]}